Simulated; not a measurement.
{"formula": "YScNi2", "space_group": "Fm-3m", "property": "plasma frequency and Fermi velocity", "method": {"name": "r²SCAN", "program": "The DFT code and BoltzTraP2 26.3.1", "known_error": "In our tests on 28 metals, its plasma frequencies missed the measured ones by 13% in the median and were mostly too high, most of all in the magnets Fe and FeSn, at 1.7 and 2.6 times the measured."}, "notes": ["BoltzTraP2 interpolated the bands from 104 irreducible k-points. The sums over the Fermi surface are at 300 K, without spin–orbit coupling. The plasma frequency is Drude's, unscreened. All electrons are taken to have one mean free path λ, which isn't calculated. Correlations that make electrons heavier are left out."], "values": {"plasma_frequency_eV": 6.02, "rms_fermi_velocity_1e5_m_per_s": 6.0, "resistivity_times_mean_free_path_1e-16_ohm_m2": 8.23}, "structure": {"cell": {"a": 6.525}, "sites": [["Y", "4a", 0, 0, 0], ["Sc", "4b", 0.5, 0.5, 0.5], ["Ni", "8c", 0.25, 0.25, 0.25]], "relaxed_in": "r²SCAN", "starting_structure": "a calculated one from the Alexandria database"}, "ground_state": {"method": "r²SCAN", "program": "dft", "energy_above_hull_meV_per_atom": 65, "magnetic_order": "none"}, "notes_on_the_results": {"notes": ["On their own k-mesh, these sums have 0.67 states per eV and atom at the Fermi level.", "The remaining notes are on the crystal's structure and ground state.", "Another structure of this formula, one from Alexandria in space group Amm2, lies 27 meV per atom below the crystal."]}, "run_times": {"this_property": ["r²SCAN single point with band energies, 3 runs (4 atoms, 9×9×9 k-mesh): from 9 s (bands at 45 k-points) to 18 s (bands at 104 k-points) on 4 vCPUs (Intel Xeon), summing to 36 s.", "BoltzTraP2, band interpolation and Boltzmann transport, 2 runs (4 atoms, 3 bands): 7 s (104 irreducible k-points) and 8 s (45 irreducible k-points) on 4 vCPUs (Intel Xeon).", "Together these used 3.4 vCPU-minutes."]}}